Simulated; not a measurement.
{"formula": "LaGeBO5", "space_group": "P3_1", "property": "band gap", "method": {"name": "HSE06, without phonons or spin–orbit coupling, but for the values that name the coupling", "program": "dft"}, "structure": {"cell": {"a": 7.016, "c": 6.867}, "sites": [["La", "3a", 0.0017, 0.4119, 0], ["Ge", "3a", 0.4207, 0.0059, 0.167], ["B", "3a", 0.0143, 0.8991, 0.9736], ["O", "3a", 0.0137, 0.057, 0.1101], ["O", "3a", 0.1395, 0.6126, 0.6729], ["O", "3a", 0.1549, 0.3479, 0.3452], ["O", "3a", 0.3268, 0.142, 0.3256], ["O", "3a", 0.5478, 0.3897, 0.6564]], "relaxed_in": "r²SCAN", "starting_structure": "a measured one from the Crystallography Open Database"}, "values": {"band_gap_eV": 6.09, "gap_type": "indirect, but nearly direct", "valence_top_at": "K", "conduction_bottom_at": "Γ", "least_direct_gap_eV": 6.1, "least_direct_gap_at": "Γ", "band_gap_with_spin_orbit_eV": 6.09}, "ground_state": {"method": "r²SCAN", "program": "dft", "energy_above_hull_meV_per_atom": 0, "band_gap_eV": 4.86, "magnetic_order": "none"}, "notes_on_the_results": {"notes": ["Spin–orbit coupling doesn't change the gap in r²SCAN on this structure, and so is taken not to change HSE06's."], "on_the_method": {"known_error": "In our tests on 19 crystals other than halides to which it gave over 6 eV, HSE06 missed the measured gap, mostly an edge of absorption, by 0.65 eV on average, and was usually too narrow."}}, "run_times": {"this_property": ["HSE06 single point with band energies (24 atoms, 18 k-points, bands at 2 k-points): 40 s on 16 vCPUs (AMD EPYC).", "r²SCAN+SOC single point with band energies (24 atoms, 4×4×4 k-mesh, with a search for the band edges): 3.7 min on 16 vCPUs (AMD EPYC).", "Together these used 70 vCPU-minutes.", "Of these, the runs added for a study of the band edges with spin–orbit coupling used 59 vCPU-minutes."]}}